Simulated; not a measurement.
{"formula": "Ti2CS", "space_group": "P6_3/mmc", "property": "relaxed structure and ground state", "method": {"name": "rVV10", "program": "VASP 6.6.1", "in_general": "The crystal is relaxed with density functional theory in VASP, a plane-wave PAW code, using rVV10, a nonlocal van der Waals functional, with spin. DFT starts from a learned potential's guess (PET-MAD or PET-OMat) where that lies near the starting structure, and from the starting structure too where the guess goes far. A few collinear magnetic orders are tried wherever a moment survives, and the relaxation keeps the starting symmetry unless such an order lowers it. All this is at 0 K, for perfectly ordered crystals, without zero-point energy, spin–orbit coupling or a Hubbard U. VASP gives the energies, forces and stresses, and our own optimiser moves the atoms and the cell, with the stress corrected for the finite cutoff."}, "structure": {"cell": {"a": 3.228, "c": 11.317}, "sites": [["Ti", "4f", "1/3", "2/3", 0.5986], ["C", "2a", 0, 0, 0], ["S", "2c", "1/3", "2/3", 0.25]], "relaxed_in": "rVV10", "starting_structure": "a measured one from the Crystallography Open Database", "before_relaxation": {"space_group": "P6_3/mmc", "cell": {"a": 3.21, "c": 11.2}, "sites": [["Ti", "4f", "1/3", "2/3", 0.599], ["C", "2a", 0, 0, 0], ["S", "2c", "1/3", "2/3", 0.25]]}}, "values": {"volume_Å3_per_atom": 12.77, "density_g_per_cm3": 4.55, "formation_energy_eV_per_atom": -1.241, "band_gap_eV": 0.0, "magnetic_order": "none"}, "measured": ["Measured at an unlisted temperature: a = 3.210 Å and c = 11.200 Å (Wyckoff, Crystal Structures, volume 1, 1963; COD 9008971). The relaxed volume is 2.2% larger. In the measured cell, the relaxed fractional coordinates put every atom within 0.01 Å of its measured place."], "notes_on_the_results": {"notes": ["Relaxed Ti₂CS: space group P6_3/mmc, 8 atoms in the primitive cell, 12.77 Å³ per atom, 4.55 g/cm³", "Neighbours: Ti has 3 C at 2.17 Å, 3 S at 2.53 Å and 10 Ti (3 at 2.91, 6 at 3.23 and 1 at 3.43 Å) [TiC₃S₃ octahedron, angles 79 to 96°]. C has 6 Ti at 2.17 Å. S has 6 Ti at 2.53 Å.", "Formation energy: −1.241 eV per atom, from hcp Ti (space group P6_3/mmc), graphite (space group P6_3/mmc) and orthorhombic S₈ (space group Fddd).", "Magnetism: no moments. No lower state came from starting with parallel spins.", "Band gap (rVV10): none, so it is a metal. Its electrons could fill whole bands, but these overlap the next by at least 0.87 eV. The density of states at the Fermi level, averaged over about 0.1 eV, is 0.26 per eV per atom."]}, "run_times": {"this_calculation": ["VASP, rVV10 single point, 4 runs (8 atoms): from 26 s (300 k-points, light settings) to 75 s (576 k-points) on 16 vCPUs, summing to 3.6 min.", "The learned potential PET-OMat, finite-difference Hessian to precondition DFT's relaxation (8 atoms): 10 s on 4 vCPUs (AMD EPYC).", "VASP, rVV10 relaxation (8 atoms, 243 k-points, 4 steps): 2.5 min on 16 vCPUs (AMD EPYC).", "VASP, rVV10 single point with band energies (8 atoms, 576 k-points, bands at 108 k-points): 2.0 min on 16 vCPUs (AMD EPYC).", "Together these used 2.2 vCPU-hours."]}}